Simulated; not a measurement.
{"fragment": "SiH3", "formula": "SiH3", "covered_by": "I*, 8 in the cell, or 6.5 a nm²", "face": "tetragonal MoSi₂(112)", "about": "Part of a network of reactions for the thermal atomic layer deposition of MoSi2 on itself. The slab was cut from the crystal at rev-vdW-DF2's lattice (a = 3.215, c = 7.867 Å), and is 8.3 Å thick, with its lowest 57% of atoms held and Si outermost. In rev-vdW-DF2 it had the lowest surface energy of 19 endings of 9 low-index faces that aren't polar, each in its smallest cell, at chemical potentials midway between those of the film's equilibria with its two neighbouring solids. In rev-vdW-DF2's tests of this slab with Cl, CO and an adatom, a finer k-mesh than the energies' moved an energy of adsorption by up to 0.02 eV (1.8%), a wider cell (where the site was the same) by 0.03 eV (2.3%), and more held layers by 0.09 eV (7.4%), where the percentages are of those energies' mean size. Its outer atoms shift off their symmetric places, in patterns that lie within 0.02 eV a cell of one another. The film is taken to be this form of the crystal, though it may grow in another, or be amorphous.", "method": "Plane-wave PAW DFT in our DFT code. rev-vdW-DF2 made the structures and vibrations, from starts that learned potentials proposed, and r²SCAN+rVV10, optB88-vdW and RPBE are single points on those structures. optB88-vdW is close kin to rev-vdW-DF2, so their agreement shows little. RPBE has no dispersion, so it binds large fragments too weakly, to the slab and to each other. A star marks what is adsorbed. Energies are electronic, with no zero-point energy unless they say so. PET-MAD ran with D3 dispersion. The slab is Mo24Si60, with its lowest 48 atoms held, in a cell of 1.24 nm² by 25 Å, with a dipole correction. Its k-mesh is 2×2 shifted for structures and 3×3 for energies, which are extrapolated from a Gaussian smearing of 0.2 eV. Each energy had a search for lower electronic states. rev-vdW-DF2's also tested for a magnet, and the other methods have spin only where it found one. In a bond or a structure the slab's atoms are marked (s) and the layer's (l), and z is from the slab's highest atom under the layer alone. Atoms count as bonded within 1.22 times the sum of their covalent radii plus 0.1 Å, and hollows of different stacking aren't told apart. Wavenumbers are with the slab held still, so by the reduced mass the stretch of a bond to one of its atoms is too low, by up to about half where that atom is much the lighter. The layer is held still too, so the stretch of a heavy atom's bond to one of its light atoms can be several times too low. The layer's copies are spectators, and whatever the equation names is added to them. Every structure has that same count, which stay whole on the slab but are arranged anew, and its energy is taken against the layer alone, as its own search arranged it, which needn't be the lowest way. What is added can squeeze the spectators into the rest of a small cell, which can cost more than on a wide face at this coverage. Only a metal atom that is added, bare or in a complex, may bond to spectators, and not if one of its ligands is their like. Any other bond to one counts as another species, and so as another step. Whether such a layer would form, or last at a process's temperature, isn't tested here.", "the_layer_alone_in_rev-vdW-DF2": {"copies_by_their_bonds": {"I to 1 Si": 6, "I to 1 Mo and 1 Si": 2}, "it_rebuilds_the_face": "It moves atoms of the slab by up to about 0.9 Å."}, "known_errors": ["Against 9 binding energies of H, O and small molecules on Ru, Rh and Ir, derived from measurements, the mean absolute error was 0.33 eV (29% of the mean size) in rev-vdW-DF2, 0.49 (43%) in r²SCAN+rVV10, 0.33 (29%) in optB88-vdW and 0.29 (25%) in RPBE. In rev-vdW-DF2, all of them were too strong. RPBE's error is mostly that of NH₃ and two alkanes, which it binds too weakly or not at all. In rev-vdW-DF2, 7 differences between them of over 0.2 eV (0.61 on average) were 25% off, and 100% had the right sign. So rev-vdW-DF2 missed our pass mark (0.2 eV and 25%, with differences under 50% off and 85% right in sign). Trends between faces are barely tested. No measured case had a halogen, a precursor or a large ligand, or was on Mo or a compound.", "That check is of clean faces. Among spectators only two values were checked, water's binding among O on Ru and CO's barrier to burning among O on Rh (with 0.44 of a layer, against the measured 0.5), and the mean absolute error was 0.18 eV (20% of the mean size) in rev-vdW-DF2, 0.33 (37%) in r²SCAN+rVV10, 0.18 (21%) in optB88-vdW and 0.27 (30%) in RPBE. These are too few for a pass.", "A lower arrangement may exist. A fragment that is no step's reactant has seldom had such a start.", "Of 161 random states and tops on covered faces, a search twice as long from another seed found one lower by over 0.1 eV for 29 (18%), by 1.12 eV at most, and only a higher one for 25. It found one for 1 of the 2 that had none.", "In 14 random cases with no spin in the narrower cells, VASP's r²SCAN+rVV10 gave the saddles' heights over their two ends within 0.008 eV of this program's on average (1.0% of their mean size), and 0.04 eV at worst."], "search": "The learned potential PET-MAD relaxed 124 starts, and then 64 changes to the lowest. Some were set aside, as it bonded to a spectator (26 starts); a spectator rose out of contact with the slab (11 starts); it broke up (4 starts); one of the slab's atoms left its site (2 starts). Another learned potential relaxed the lowest again. DFT relaxed 5 of the proposed structures.", "reaction": "SiH4(g) → SiH3* + 0.5 H2(g)", "its_energy_eV": {"covered": {"rev-vdW-DF2": 0.05, "r²SCAN+rVV10": -0.01, "optB88-vdW": 0.21, "RPBE": 0.92, "range": "0.93 eV, 313% of their mean size (0.22 eV without RPBE)", "signs": "too near zero to tell"}, "clean": {"rev-vdW-DF2": -0.78, "r²SCAN+rVV10": -0.85, "optB88-vdW": -0.8, "RPBE": -0.51}}, "rise_from_the_clean_face_eV": {"rev-vdW-DF2": 0.83, "r²SCAN+rVV10": 0.85, "optB88-vdW": 1.02, "RPBE": 1.44, "range": "0.61 eV, 59% of their mean size (0.19 eV without RPBE)", "signs": "agree"}, "in_rev-vdW-DF2": {"bonded": "Si to 1 Mo and 2 Si; H to 1 Si", "bonded_on_the_clean_face": "Si to 1 Si", "bonds_to_the_slab_Å": {"Si1–Si(s)": [2.54, 2.77], "Si1–Mo(s)": [2.58], "H3–Si(s)": [1.71]}, "own_bonds_Å": {"Si1–H2": 1.48, "Si1–H3": 1.64, "Si1–H4": 1.48}, "bader_charge_e": -0.28, "bader_charges_e": {"Si1": 1.69, "H2": -0.65, "H3": -0.71, "H4": -0.61}, "work_function_eV": {"the_layer_alone": 5.12, "with_it": 5.03}, "wavenumbers_cm-1": "198 231 265 490 536 606 834 838 1222 1445 2177 2210", "to_the_nearest_spectators_Å": ["H4–I(l) 2.88", "H2–I(l) 2.89", "Si1–I(l) 3.30"], "structure_Å": "Si1 0.00 0.00 1.08; H2 -0.12 -1.45 1.37; H3 1.64 -0.06 1.09; H4 -0.15 0.82 2.31; Mo(s) -0.59 1.04 -1.21; Si(s) 1.91 0.21 -0.58; Si(s) -2.51 -0.35 -0.04; I(l) -1.96 3.05 2.57; I(l) -1.15 -4.15 1.28; I(l) -2.92 -0.69 2.44"}, "notes_on_the_results": {"doubts": ["SiH3*, with the layer, moves an atom of the slab by about 0.94 Å, so it doesn't simply lie on the face as that was cut."]}, "run_times": ["a search for a fragment's layers with the learned potential PET-MAD (102 atoms): 2,400 s on 16 vCPUs (AMD EPYC).", "anneals by molecular dynamics, and relaxations with a learned potential, and not DFT (92 atoms): 99 s on one shared H100.", "relaxations with a learned potential, and not DFT, 2 runs (92 to 96 atoms): 1 s each on one shared H100.", "rev-vdW-DF2 relaxation of a slab in our DFT code, 10 runs (92 to 96 atoms): 78 to 264 s each on 16 vCPUs (AMD EPYC, Intel Xeon).", "rev-vdW-DF2 single point on a slab in our DFT code, with a search for lower electronic states, 4 runs (92 to 96 atoms): 28 to 333 s each on 16 vCPUs (AMD EPYC).", "a search for a fragment's poses with the learned potential PET-MAD (88 atoms): 119 s on 16 vCPUs (AMD EPYC).", "a search for a fragment's poses among spectators with the learned potential PET-MAD (96 atoms): 531 s on 16 vCPUs (AMD EPYC).", "r²SCAN+rVV10 single point on a slab in our DFT code, with a search for lower electronic states, 2 runs (92 to 96 atoms): 150 to 198 s each on 16 vCPUs (AMD EPYC).", "optB88-vdW single point on a slab in our DFT code, with a search for lower electronic states, 2 runs (92 to 96 atoms): 42 to 59 s each on 16 vCPUs (AMD EPYC).", "RPBE single point on a slab in our DFT code, with a search for lower electronic states, 2 runs (92 to 96 atoms): 28 to 53 s each on 16 vCPUs (AMD EPYC).", "rev-vdW-DF2 force constants of an adsorbate by finite differences in our DFT code (96 atoms): 787 s on 16 vCPUs (Intel Xeon)."]}